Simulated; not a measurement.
{"formula": "RbAuS", "space_group": "Cmcm", "property": "lattice thermal conductivity", "of": {"temperature_K": 300}, "method": {"name": "the phonons' Boltzmann equation with three-phonon, four-phonon and isotope scattering, and wave-like tunnelling between branches, on forces from r²SCAN+rVV10", "program": "The DFT code, phono3py 4.13 and FourPhonon 1.3, with our own scripts for the force constants", "known_error": "In our test of r²SCAN near 300 K on 44 crystals that are bonded in three dimensions, it lay typically 13% above single crystals' measured values and 50% above polycrystals', and one in ten was off by a factor of 2."}, "notes": ["The conductivity is a mean over directions, for the perfect lattice as it is at 0 K, whether or not that survives to this temperature.", "The force constants were fitted to the forces in 156 randomly displaced supercells, with Born charges found by perturbation theory with r²SCAN.", "The strongest bonds set the cubic forces' share, which says little of a loosely held atom.", "The carriers' medians are weighted by the heat that each mode carries, and that of the free path needn't be the product of the other two. These medians follow whichever modes still carry the heat, so more scattering can raise them.", "The carriers' speed along a direction is only its part that way, and the figures that name no direction are of the mean.", "Branches are counted from the lowest at each wavevector.", "The phonons' mesh has 2,178 wavevectors, and a listed mode's share of the heat is that of all its equivalent wavevectors together. The modes nearest Γ also stand for the longer waves that the mesh misses, so their shares, and those of the lowest frequencies, depend on the mesh. The four-phonon rates are sampled at random, so the lifetime and share of a mode that is scattered mostly that way can be far off.", "Tunnelling between branches is in the conductivity, and is left out of the shares of the heat and of the medians.", "Wavevectors q are in the reciprocal axes of the conventional cell.", "The values leave out spin–orbit coupling.", "The remaining notes are on the crystal's structure and ground state.", "The gap in r²SCAN+rVV10 is typically 20 to 30% too narrow, by our tests.", "With spin–orbit coupling a gap in r²SCAN+rVV10 is usually too narrow, so it needn't be nearer the real one than the gap without."], "caution": "Some of these results are doubtful; see the notes after them.", "structure": {"cell": {"a": 6.547, "b": 8.117, "c": 6.502}, "sites": [["Rb", "4c", 0, 0.3756, 0.25], ["Au", "4a", 0, 0, 0], ["S", "4c", 0, 0.7962, 0.25]], "relaxed_in": "r²SCAN+rVV10", "starting_structure": "a measured one from the Crystallography Open Database"}, "values": {"conductivity_W_per_m_K": 1.3, "conductivity_by_axis_W_per_m_K": {"a": 1.7, "b": 0.83, "c": 1.4}, "isotopically_pure_conductivity_W_per_m_K": 1.3, "conductivity_in_100_nm_grains_W_per_m_K": 1.1, "conductivity_by_axis_within_one_100_nm_grain_W_per_m_K": {"a": 1.5, "b": 0.68, "c": 1.2}, "frequency_below_which_heat_is_carried_in_100_nm_grains_cm-1": {"50%": 33, "90%": 74}, "percent_of_heat_by_the_lowest_three_branches_in_100_nm_grains": 66, "lattice_thermal_diffusivity_mm2_per_s": 0.96, "isochoric_heat_capacity_MJ_per_m3_K": 1.36, "heat_carriers": {"median_free_path_nm": 9.0, "median_speed_km_per_s": 1.4, "median_lifetime_ps": 6.3, "percent_of_heat_capacity_that_carries_half_the_heat": 3.9}, "heat_carriers_along_the_best_direction": {"median_speed_km_per_s": 1.5, "median_lifetime_ps": 7.4, "percent_of_heat_capacity_that_carries_half_the_heat": 1.4}, "heat_carriers_along_the_worst_direction": {"median_speed_km_per_s": 1.0, "median_lifetime_ps": 8.6, "percent_of_heat_capacity_that_carries_half_the_heat": 0.69}, "frequency_below_which_heat_is_carried_cm-1": {"50%": 30, "90%": 72}, "percent_of_heat_by_frequency_cm-1": {"0 to 10": 8, "10 to 20": 18, "20 to 30": 23, "30 to 40": 18, "40 to 50": 7, "50 to 60": 5, "60 to 70": 8, "70 to 80": 7, "80 to 90": 1, "over 90": 4}, "percent_of_heat_by_branch": {"1": 26, "2": 26, "3": 19, "4": 5, "5": 2, "6": 5, "7 to 18": 18}, "modes_that_carry_the_most_heat": [{"branch": 1, "at": "q = (0, 1/9, 0)", "equivalent_wavevectors": 2, "frequency_cm-1": 4, "speed_km_per_s": 0.83, "lifetime_ps": 490, "percent_of_heat": 1.2}, {"branch": 3, "at": "q = (1/11, 1/9, 0)", "equivalent_wavevectors": 4, "frequency_cm-1": 15, "speed_km_per_s": 2.2, "lifetime_ps": 39, "percent_of_heat": 1.1}, {"branch": 2, "at": "q = (1/11, 1/9, 1/11)", "equivalent_wavevectors": 8, "frequency_cm-1": 14, "speed_km_per_s": 2.4, "lifetime_ps": 17, "percent_of_heat": 1.0}, {"branch": 1, "at": "q = (1/11, 0, 0)", "equivalent_wavevectors": 2, "frequency_cm-1": 4, "speed_km_per_s": 0.83, "lifetime_ps": 400, "percent_of_heat": 1.0}, {"branch": 3, "at": "q = (1/11, 0, 1/11)", "equivalent_wavevectors": 4, "frequency_cm-1": 15, "speed_km_per_s": 2.5, "lifetime_ps": 26, "percent_of_heat": 1.0}, {"branch": 1, "at": "q = (0, 0, 1/11)", "equivalent_wavevectors": 2, "frequency_cm-1": 5, "speed_km_per_s": 0.97, "lifetime_ps": 270, "percent_of_heat": 0.9}, {"branch": 3, "at": "q = (1/11, 1/9, 1/11)", "equivalent_wavevectors": 8, "frequency_cm-1": 19, "speed_km_per_s": 2.5, "lifetime_ps": 13, "percent_of_heat": 0.9}, {"branch": 2, "at": "q = (1/11, 2/9, 1/11)", "equivalent_wavevectors": 8, "frequency_cm-1": 16, "speed_km_per_s": 2.3, "lifetime_ps": 18, "percent_of_heat": 0.9}], "heat_capacity_weighted_anharmonic_linewidth_percent_of_frequency": 3.4, "cubic_forces_at_classical_thermal_displacements_percent_of_harmonic": 24, "four_phonon_percent_of_heat_carrying_phonons_scattering": 20, "tunnelling_percent_of_conductivity": 6}, "ground_state": {"method": "r²SCAN+rVV10", "program": "dft", "energy_above_hull_meV_per_atom": 0, "magnetic_order": "none"}, "notes_on_the_results": {"notes": ["The conductivity would be 31% higher without four-phonon scattering, and 6% lower in the relaxation-time approximation.", "Our own correction for the longest sound waves, which phono3py's mesh samples poorly, gives 5% of the conductivity.", "The grains' walls are taken to scatter every phonon. The conductivity in grains includes 0.07 W/(m K) of tunnelling, which was calculated again with the walls' scattering added to the modes' widths. The values by axis within one grain include tunnelling.", "Tunnelling isn't calculated again for the mean values without four-phonon scattering and with one isotope of each element, but is held at 0.07 W/(m K).", "By the fitted force constants, the lowest optical mode at Γ is 38 cm⁻¹, moving the atoms mostly along a, with 72% of its kinetic energy on Rb and 28% on S; and the lowest mode of the waves that double the cell, at q = (1, 0, 1/2), is 22 cm⁻¹, moving the atoms mostly along a, with 55% of its kinetic energy on Au, 32% on Rb and 13% on S. Under 40 cm⁻¹ the fit can be off by tens of cm⁻¹, and can hide a weak instability. A mode can be low because its atoms are heavy, so these shares needn't show which atom is held most loosely.", "A separate calculation of its harmonic spectrum, by frozen waves, found no imaginary mode at its own wavevectors.", "The remaining notes are on the crystal's structure and ground state.", "Learned potentials relaxed some other structures of this formula and put them higher, and DFT didn't calculate them, so one may still be lower."]}, "run_times": {"this_property": ["Drawing of randomly displaced supercells: 1 s on 4 vCPUs (Intel Xeon).", "r²SCAN+rVV10 single point, 88 runs: from 7 s (30 atoms, 8 k-points) to 17 s (30 atoms, 16 k-points) on 16 vCPUs (AMD EPYC), summing to 16 min.", "r²SCAN+rVV10 single point, 72 runs: from 10 s (18 atoms, 12 k-points) to 27 s (30 atoms, 6 k-points) on 4 vCPUs (AMD EPYC), summing to 21 min.", "r²SCAN DFPT permittivity and Born charges with their ground state (6 atoms, 96 k-points, further k-points of its own for the field's response): 10 s on 16 vCPUs (AMD EPYC).", "phono3py and FourPhonon, phonon Boltzmann transport with three-phonon scattering and randomly sampled four-phonon processes, after a fit of force constants to given forces (6 atoms, 2,178 three-phonon q-points): 6.2 min on 16 vCPUs (Intel Xeon).", "Together these used 7.3 vCPU-hours."]}}